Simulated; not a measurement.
{"formula": "BaCaBi3", "space_group": "Pnna", "property": "orbital make-up of the electronic states", "method": {"name": "r²SCAN+rVV10, with Löwdin's projections of the states", "program": "our DFT code", "known_error": "In our tests on 61 crystals, our DFT code and VASP agreed within 0.05 eV on a centre and 1 point on a share nine times in ten, but another choice of orbitals often changes a share by 10 to 60% of itself, and typically moves a centre by 0.1 eV, or by 0.3 for an early metal's d and 0.7 for a metal's p."}, "notes": ["Our DFT code projects the states on free atoms' orbitals, made orthogonal by Löwdin's method, and our own script averages over energy, so counts and shares are approximate.", "A shell's centre is the mean energy of the middle 80% of its filled states, over all its element's atoms, and its marks are the means around their 10% and 90% points. Its count includes its share of the bonds, so a formally empty shell has one too.", "Energies are from the Fermi level, and states are counted down to −17 eV. A shell may have gaps between its marks, so its centre is a mean and needn't be a level. Weight in a distant band can pull a mark far out, and the centre too.", "Densities of states are of both spins, and are converged to about 5%, except beside narrow peaks and in dips. Those at the Fermi level are averaged over about 0.1 eV, so beside a steep edge they take in its tail.", "The rest of the states lies in shells that aren't named, such as most elements' outer s, or in no orbital, as between the atoms. Most metals' empty p shells aren't projected on, so their neighbours' counts and shares take in part of that weight.", "The empty d shells of Ba and Ca are projected on for the shares, and not for the counts.", "The d shells of Ba and Ca are wide enough to take in part of the neighbours' states, so their weight at the Fermi level can be too high.", "These states are calculated without spin–orbit coupling, which would split Ba 5p and Bi 6p."], "values": {"filled_shells": {"Ba 5p": {"electrons_per_atom": 6.0, "centre_eV": -13.92, "lower_mark_eV": -14.1, "upper_mark_eV": -13.4}, "Bi 6s": {"electrons_per_atom": 1.9, "centre_eV": -10.61, "lower_mark_eV": -11.8, "upper_mark_eV": -7.6}, "Bi 6p": {"electrons_per_atom": 3.9, "centre_eV": -2.16, "lower_mark_eV": -4.6, "upper_mark_eV": -0.7}}, "states_at_the_fermi_level_per_eV_per_atom": 0.24, "mean_states_per_eV_per_atom_in_ranges_from_the_fermi_level": {"−1.5 to 0 eV": 0.6, "−0.3 to 0 eV": 0.32, "0 to 0.3 eV": 0.26, "0 to 1.5 eV": 0.36}, "shares_at_the_fermi_level_percent": {"Bi 6p": 69, "Ba 5d": 12, "Ca 3d": 8, "Bi 6s": 6, "the rest": 5}, "states_at_the_fermi_level_per_eV_per_atom_of_its_element": {"Ba 5d": 0.15, "Ca 3d": 0.092, "Bi 6s": 0.024, "Bi 6p": 0.28}}, "structure": {"cell": {"a": 15.205, "b": 6.869, "c": 6.682}, "sites": [["Ba", "4c", 0.25, 0, 0.0478], ["Ca", "4d", 0.501, 0.25, 0.25], ["Bi", "4d", 0.0528, 0.25, 0.25], ["Bi", "8e", 0.1463, 0.5525, 0.9336]], "relaxed_in": "r²SCAN+rVV10", "starting_structure": "a calculated one from the Alexandria database"}, "ground_state": {"method": "r²SCAN+rVV10", "program": "our DFT code", "energy_above_hull_meV_per_atom": 12, "magnetic_order": "none"}, "notes_on_the_results": {"notes": ["Within 1.5 eV of the Fermi level the density of states, per eV and atom and averaged over about 0.1 eV, is highest (0.99) at the lower end of that range. Within 1.5 eV of the Fermi level it is lowest (0.24) at the Fermi level."]}, "run_times": {"this_property": ["Our DFT code, r²SCAN+rVV10 single point with density of states, 2 runs (20 atoms, 90 k-points, 500-point k-mesh for the density of states): 3.5 to 3.6 min each on 16 vCPUs (Intel Xeon).", "Of these, the runs added for the analysis of the shells (methods run: r²SCAN+rVV10) used 56 vCPU-minutes.", "Of these, the runs added for the analysis of the Fermi level (methods run: r²SCAN+rVV10) used 57 vCPU-minutes.", "A calculation may also rest on runs that weren't added for it."]}}